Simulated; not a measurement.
{"material": "amorphous SiO₂/largely crystalline HfO₂ with an oxide layer of 50% Ce and 50% Zr", "family": "dipole layers between amorphous silica and largely crystalline hafnia", "design": {"dopant": "Ce", "codopant": "Zr", "share": 50}, "added_cations_1e14_per_cm2": {"Ce": 3.63, "Zr": 3.63}, "method": "Learned potentials made this structure. NEP89 quenched the two films, and PET-MAD relaxed them, and then, with every mass set to 25 u, melted the middle of the stack at 5000 K, held it at 3200 K for 4.5 ps, cooled it to 1400 K in 9 ps and then to 100 K, and relaxed it. r²SCAN at 500 eV (PAW, Γ point, dipole correction) then relaxed it for up to 12 steps, towards 0.12 eV/Å. Atoms tagged 0 stayed where the potentials put them, and those tagged 2 moved as one body. The undoped stacks' and crystalline oxides' values were calculated beforehand in the DFT code, with the same PAW files. A threshold shift is the vacuum step of a blank, which is the same stack with a layer of HfO₂, less this stack's.", "check_against_measurements": "This method missed its check: for six elements, differences between mean shifts were 0.32 V off, where 0.25 was allowed and predicting no change gives 0.44. That supports a large change's direction, and not its size. The other quantities are unchecked. No measured shift was compared for Ce. No measured shift was compared for Zr.", "limits": "There is no silicon channel, gate metal or fixed charge, and the layer was put at the interface by hand. The potentials have no explicit long-range electrostatics. PET-MAD's energies favour large dipoles more than r²SCAN's do, so it probably exaggerates differences between layers. The slab's free faces can set its gap. The melt's height is fixed by an assumed volume for each oxide, which the added thickness mostly repeats.", "note": "This is one small glass. Its step scatters from glass to glass by 0.6 to 1.2 V, depending on the layer, so only the mean of many is a prediction. A state's shares are as the DFT code divides it among the atoms, and another division would give other shares.", "zero_of_the_shifts": "The blank only adds HfO₂ to HfO₂, which should shift nothing, yet its vacuum step lies 0.26 ± 0.05 V from that of the stack with no layer, for an unknown cause. So the zero of these shifts is unsure by about that much, and those from the blank were mostly more negative than the measured ones.", "threshold_shift_of_all_cells_V": {"mean": -0.404, "standard_error": 0.06, "cells": 124, "mean_from_the_stack_with_no_layer": -0.144}, "r2SCAN": {"vacuum_step_hafnia_less_silica_eV": 0.134, "slab_gap_eV": 0.424, "highest_filled_state_shares": {"O": 0.93, "Si": 0.0, "Hf": 0.07, "Zr": 0.0, "Ce": 0.0}, "lowest_empty_state_shares": {"O": 0.04, "Si": 0.01, "Hf": 0.0, "Zr": 0.0, "Ce": 0.95}, "threshold_shift_V": -1.814, "largest_force_left_eV_per_angstrom": 0.062, "dopants": {"Ce": {"effective_coordination_number": 4.51, "oxygen_bond_angstrom": 2.183, "share_of_its_oxygens_on_Si": 0.52, "share_of_its_oxygens_on_Hf": 0.48}, "Zr": {"effective_coordination_number": 5.17, "oxygen_bond_angstrom": 2.081, "share_of_its_oxygens_on_Si": 0.45, "share_of_its_oxygens_on_Hf": 0.5}}, "Si_O_Si_bridges": 41, "oxygens_on_one_Si": 14, "O_O_bonds": 0}, "structure_from_the_learned_potentials": {"cell_angstrom": [10.5, 10.5, 30.0], "elements": "O O Si O O Si O Si Si O O O Si O O O O O O O O O O Si O O O O O Si Si O Si Si O O O O Si O O O O Si Si O Si Si Si O O Si Si O Si O O O Si O O O Si O Si O O Si O O O Si O O Hf O O O Hf O Hf O O O O O O Hf O O Hf O O O O O Hf O Hf O Hf O Hf O Hf Hf O Hf Hf Hf O Hf O O Hf O O Hf O Hf O Hf O O O O O O O O Hf Hf O Hf O O O O Hf O Hf O O O Zr O O O O Ce O O O O O Ce Ce Zr O Zr O O Zr O O O Ce O", "tags": "101110010000011110111100011001100101111000100010100000101101001000011010121221211211122112111121122211222212222121212122112212211112111222211212111111111111111111111111", "positions_angstrom": [[6.292, 6.804, 11.048], [4.267, 9.809, 9.046], [2.405, 1.594, 11.972], [0.26, 3.992, 16.315], [0.859, 2.17, 12.114], [1.011, 0.326, 6.999], [6.202, 9.382, 7.126], [9.931, 0.436, 15.691], [4.406, 6.244, 7.468], [1.91, 1.123, 5.898], [3.037, 5.492, 7.858], [6.726, 3.792, 5.438], [10.164, 8.204, 6.886], [1.149, 6.537, 10.214], [9.921, 1.223, 14.23], [2.369, 0.157, 12.769], [9.222, 4.465, 11.031], [7.624, 4.59, 7.856], [2.017, 9.258, 10.62], [2.611, 2.364, 14.953], [3.484, 2.663, 12.559], [2.814, 1.201, 10.421], [8.337, 10.475, 8.116], [10.288, 6.881, 9.428], [7.386, 8.302, 9.165], [1.996, 4.116, 9.66], [7.408, 8.968, 11.824], [5.408, 3.419, 7.72], [9.9, 5.67, 8.422], [1.386, 9.501, 12.125], [7.618, 8.69, 13.455], [10.489, 1.35, 7.704], [3.357, 1.663, 6.424], [2.219, 5.354, 10.719], [8.288, 2.269, 6.785], [1.7, 5.24, 12.245], [3.834, 5.669, 10.804], [3.478, 4.827, 14.342], [7.507, 7.822, 10.683], [9.252, 4.658, 5.934], [2.946, 2.609, 7.705], [0.332, 9.541, 6.273], [6.563, 5.239, 15.817], [2.288, 4.052, 8.034], [7.985, 3.82, 6.466], [8.599, 2.178, 9.42], [8.376, 3.211, 10.605], [4.647, 9.438, 7.505], [2.769, 10.278, 9.6], [0.233, 6.815, 6.251], [1.908, 10.267, 8.223], [6.268, 4.406, 8.709], [8.918, 1.454, 8.023], [4.84, 5.424, 6.102], [3.669, 3.23, 14.112], [10.433, 8.205, 8.5], [4.191, 7.045, 12.953], [6.785, 3.766, 10.181], [7.622, 9.087, 7.78], [9.081, 7.172, 10.569], [4.16, 0.255, 6.652], [5.475, 5.844, 8.676], [10.054, 1.291, 12.597], [4.175, 7.852, 7.258], [10.364, 5.351, 6.89], [8.543, 8.26, 6.727], [1.026, 4.237, 7.033], [5.008, 6.162, 11.854], [5.748, 5.089, 12.865], [4.233, 2.712, 5.508], [8.66, 2.092, 11.965], [5.255, 3.833, 6.123], [8.83, 7.615, 13.409], [6.649, 0.754, 24.502], [4.2, 4.32, 19.089], [6.652, 4.254, 24.511], [1.398, 0.752, 24.502], [0.223, 0.864, 20.755], [2.693, 9.494, 24.133], [0.578, 1.093, 16.689], [6.627, 6.013, 20.506], [9.419, 2.502, 22.742], [0.254, 2.778, 18.812], [10.144, 9.334, 15.662], [5.412, 4.269, 20.886], [9.091, 7.754, 24.554], [6.697, 6.0, 22.55], [6.078, 3.133, 16.753], [3.114, 5.96, 18.582], [6.694, 9.504, 22.544], [1.27, 9.467, 20.425], [0.206, 4.245, 20.882], [5.508, 7.512, 20.922], [5.8, 5.582, 18.666], [6.698, 2.51, 22.548], [9.048, 6.451, 16.508], [7.182, 6.528, 17.459], [1.446, 5.998, 22.55], [2.696, 2.498, 24.136], [6.65, 7.755, 24.503], [4.344, 0.807, 19.151], [5.667, 2.705, 18.804], [7.945, 9.5, 24.128], [4.166, 9.496, 22.742], [0.032, 0.752, 23.028], [7.946, 2.5, 24.132], [5.444, 0.961, 20.792], [7.946, 6.001, 24.135], [2.695, 5.996, 24.137], [0.031, 7.751, 23.029], [3.839, 7.748, 24.56], [6.826, 2.538, 20.479], [3.844, 4.246, 24.562], [0.324, 6.037, 18.808], [5.28, 7.748, 23.032], [8.121, 4.162, 17.642], [4.168, 5.998, 22.749], [9.429, 4.652, 19.251], [1.398, 7.748, 24.505], [0.035, 4.251, 23.032], [2.554, 8.093, 19.701], [1.56, 2.581, 20.434], [9.09, 0.748, 24.553], [9.417, 9.502, 22.736], [5.192, 2.868, 14.629], [3.838, 0.743, 24.555], [1.448, 2.508, 22.549], [1.62, 8.089, 17.124], [7.989, 4.198, 20.564], [8.671, 0.664, 16.756], [3.454, 7.789, 17.734], [5.285, 4.25, 23.036], [6.39, 7.936, 14.259], [1.676, 6.216, 20.247], [0.449, 5.937, 14.482], [4.171, 2.501, 22.748], [1.444, 9.499, 22.546], [9.094, 4.249, 24.556], [5.28, 0.748, 23.03], [8.2, 6.441, 19.265], [9.014, 4.592, 15.768], [1.401, 4.251, 24.51], [0.37, 7.718, 20.979], [9.418, 6.001, 22.746], [5.183, 6.465, 14.873], [8.627, 4.65, 13.763], [2.693, 0.495, 20.233], [2.685, 4.348, 20.5], [3.374, 7.151, 15.545], [6.635, 9.801, 16.337], [10.42, 9.531, 18.796], [7.648, 10.057, 14.32], [7.689, 2.915, 15.369], [4.223, 3.876, 17.011], [4.35, 9.61, 18.121], [9.934, 6.01, 12.612], [6.979, 3.333, 13.459], [10.2, 8.085, 17.228], [7.883, 8.518, 17.428], [9.746, 0.961, 18.599], [5.495, 7.524, 16.77], [5.722, 1.134, 16.823], [2.262, 6.547, 13.958], [10.393, 10.268, 12.052], [3.023, 2.471, 18.835], [8.13, 1.427, 19.525], [1.895, 2.924, 16.825], [1.344, 8.099, 12.898]]}, "structure_after_r2SCAN": {"cell_angstrom": [10.5, 10.5, 30.0], "elements": "O O Si O O Si O Si Si O O O Si O O O O O O O O O O Si O O O O O Si Si O Si Si O O O O Si O O O O Si Si O Si Si Si O O Si Si O Si O O O Si O O O Si O Si O O Si O O O Si O O Hf O O O Hf O Hf O O O O O O Hf O O Hf O O O O O Hf O Hf O Hf O Hf O Hf Hf O Hf Hf Hf O Hf O O Hf O O Hf O Hf O Hf O O O O O O O O Hf Hf O Hf O O O O Hf O Hf O O O Zr O O O O Ce O O O O O Ce Ce Zr O Zr O O Zr O O O Ce O", "tags": "101110010000011110111100011001100101111000100010100000101101001000011010121221211211122112111121122211222212222121212122112212211112111222211212111111111111111111111111", "positions_angstrom": [[6.282, 6.777, 11.027], [4.267, 9.809, 9.046], [2.343, 1.578, 11.935], [0.155, 3.855, 16.157], [0.798, 2.148, 12.067], [1.011, 0.326, 6.999], [6.202, 9.382, 7.126], [9.842, 0.314, 15.608], [4.406, 6.244, 7.468], [1.91, 1.123, 5.898], [3.037, 5.492, 7.858], [6.726, 3.792, 5.438], [10.164, 8.204, 6.886], [1.154, 6.537, 10.19], [9.862, 1.13, 14.157], [2.304, 0.142, 12.736], [9.257, 4.451, 10.961], [7.624, 4.59, 7.856], [2.02, 9.22, 10.597], [2.509, 2.329, 14.816], [3.424, 2.671, 12.469], [2.784, 1.181, 10.397], [8.337, 10.475, 8.116], [10.288, 6.881, 9.428], [7.386, 8.302, 9.165], [1.972, 4.1, 9.647], [7.349, 8.966, 11.78], [5.408, 3.419, 7.72], [9.9, 5.67, 8.422], [1.336, 9.483, 12.074], [7.553, 8.653, 13.404], [10.489, 1.35, 7.704], [3.357, 1.663, 6.424], [2.197, 5.341, 10.695], [8.288, 2.269, 6.785], [1.671, 5.218, 12.21], [3.808, 5.661, 10.741], [3.426, 4.812, 14.28], [7.495, 7.803, 10.671], [9.252, 4.658, 5.934], [2.946, 2.609, 7.705], [0.332, 9.541, 6.273], [6.472, 5.141, 15.707], [2.288, 4.052, 8.034], [7.985, 3.82, 6.466], [8.599, 2.178, 9.42], [8.377, 3.212, 10.588], [4.647, 9.438, 7.505], [2.764, 10.258, 9.595], [0.233, 6.815, 6.251], [1.908, 10.267, 8.223], [6.268, 4.406, 8.709], [8.918, 1.454, 8.023], [4.84, 5.424, 6.102], [3.584, 3.22, 14.029], [10.433, 8.205, 8.5], [4.143, 7.029, 12.89], [6.788, 3.766, 10.178], [7.622, 9.087, 7.78], [9.072, 7.156, 10.556], [4.16, 0.255, 6.652], [5.475, 5.844, 8.676], [10.002, 1.253, 12.539], [4.175, 7.852, 7.258], [10.364, 5.351, 6.89], [8.543, 8.26, 6.727], [1.026, 4.237, 7.033], [4.97, 6.148, 11.801], [5.67, 5.035, 12.783], [4.233, 2.712, 5.508], [8.621, 2.092, 11.931], [5.255, 3.833, 6.123], [8.771, 7.588, 13.33], [6.51, 0.646, 24.355], [4.082, 4.228, 18.976], [6.514, 4.146, 24.365], [1.259, 0.644, 24.356], [0.076, 0.767, 20.579], [2.555, 9.386, 23.987], [0.506, 0.95, 16.605], [6.514, 5.903, 20.376], [9.28, 2.394, 22.596], [0.136, 2.694, 18.671], [10.038, 9.215, 15.561], [5.287, 4.155, 20.737], [8.952, 7.646, 24.408], [6.558, 5.892, 22.404], [5.973, 3.078, 16.666], [3.052, 5.894, 18.483], [6.555, 9.396, 22.398], [1.13, 9.362, 20.298], [0.085, 4.153, 20.736], [5.369, 7.38, 20.725], [5.736, 5.399, 18.501], [6.56, 2.402, 22.402], [8.949, 6.343, 16.392], [7.098, 6.439, 17.362], [1.307, 5.89, 22.404], [2.557, 2.39, 23.989], [6.511, 7.647, 24.357], [4.2, 0.717, 19.062], [5.526, 2.573, 18.669], [7.807, 9.392, 23.982], [4.027, 9.388, 22.596], [-0.107, 0.644, 22.882], [7.808, 2.392, 23.986], [5.318, 0.856, 20.662], [7.808, 5.893, 23.989], [2.556, 5.888, 23.991], [-0.108, 7.643, 22.883], [3.7, 7.64, 24.414], [6.7, 2.436, 20.349], [3.705, 4.138, 24.416], [0.23, 5.936, 18.656], [5.141, 7.64, 22.886], [8.036, 4.041, 17.504], [4.03, 5.89, 22.603], [9.328, 4.542, 19.134], [1.259, 7.64, 24.359], [-0.104, 4.143, 22.886], [2.435, 8.021, 19.568], [1.436, 2.489, 20.31], [8.952, 0.64, 24.407], [9.279, 9.394, 22.59], [5.101, 2.823, 14.526], [3.7, 0.635, 24.409], [1.31, 2.4, 22.402], [1.529, 7.973, 17.005], [7.875, 4.072, 20.412], [8.576, 0.58, 16.643], [3.363, 7.728, 17.639], [5.146, 4.142, 22.89], [6.349, 7.86, 14.188], [1.563, 6.132, 20.118], [0.404, 5.903, 14.431], [4.032, 2.392, 22.602], [1.306, 9.391, 22.4], [8.955, 4.141, 24.409], [5.141, 0.64, 22.884], [8.109, 6.336, 19.145], [8.921, 4.495, 15.668], [1.263, 4.143, 24.364], [0.247, 7.61, 20.822], [9.28, 5.893, 22.6], [5.115, 6.41, 14.81], [8.519, 4.623, 13.655], [2.551, 0.41, 20.118], [2.554, 4.246, 20.356], [3.312, 7.12, 15.463], [6.561, 9.73, 16.269], [10.305, 9.422, 18.653], [7.572, 10.024, 14.243], [7.6, 2.825, 15.227], [4.094, 3.762, 16.879], [4.25, 9.57, 17.96], [9.886, 5.97, 12.571], [6.882, 3.272, 13.379], [10.115, 7.956, 17.139], [7.806, 8.424, 17.335], [9.635, 0.861, 18.516], [5.416, 7.441, 16.69], [5.678, 1.082, 16.617], [2.201, 6.539, 13.906], [10.349, 10.249, 11.943], [2.895, 2.376, 18.715], [7.974, 1.318, 19.351], [1.793, 2.787, 16.721], [1.27, 8.08, 12.842]]}, "run_times": ["melt and quench of 2 cells with the learned potential PET-MAD, 64 runs (168 atoms): 3,961 to 6,236 s each on 4 vCPUs (AMD EPYC, Intel Xeon).", "r²SCAN relaxation, 126 runs (168 atoms): 419 to 7,261 s each on 16 vCPUs (AMD EPYC, Intel Xeon).", "HSE06 single point, 4 runs (168 atoms): 572 to 2,660 s each on 16 vCPUs (AMD EPYC, Intel Xeon).", "r²SCAN relaxation, with no result as it passed its time limit: 21,604 s on 16 vCPUs (AMD EPYC)."]}